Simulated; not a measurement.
{"formula": "Cu6CrO8", "space_group": "Pm-3", "property": "band gap and magnetic moments under pressure", "method": {"name": "r²SCAN+U (U = 1 eV on Cr), from cells of slightly less and more volume with the shape and atoms relaxed, at 0 K", "program": "dft", "known_error": "In our tests of r²SCAN on nine mostly stiff crystals without moments, the gap's dE/d ln V was on average 1.0 eV from the measured one and its dE/dP 7 meV per GPa, though a soft crystal's error per GPa can be many times that, and those tests say nothing of a magnet's slopes."}, "notes": ["The remaining notes are on the crystal's structure and ground state.", "r²SCAN binds monovalent Cu in oxides too weakly against divalent Cu and the metal, by about 0.1 eV for each Cu atom in our test against measurement. So it makes Cu₂O unstable against CuO and Cu, though the real one is stable.", "r²SCAN+U can choose the wrong magnetic order, or give one to a crystal that really has none."], "caution": "Some of these results are doubtful; see the notes after them.", "structure": {"cell": {"a": 5.391}, "sites": [["Cu", "6f", 0.2523, 0, 0.5], ["Cr", "1a", 0, 0, 0], ["O", "8i", 0.2269, 0.2269, 0.2269]], "relaxed_in": "r²SCAN+U (U = 1 eV on Cr)", "starting_structure": "a calculated one from the Alexandria database"}, "values": {"gap_slope_with_pressure_meV_per_GPa": 2.8, "gap_slope_with_log_volume_eV": -0.46, "least_direct_gap_slope_with_log_volume_eV": -0.62, "log_moment_slope_with_log_volume": 0.31, "hydrostatic_bulk_modulus_GPa": 164}, "ground_state": {"method": "r²SCAN+U", "program": "dft", "energy_above_hull_meV_per_atom": 141, "band_gap_eV": 0.28, "magnetic_order": "antiferromagnetic"}, "notes_on_the_results": {"notes": ["With 1% less and more volume (steps of 0.01 in ln V), and the shape and atoms relaxed, in the same magnetic order, the pressure changes by +1.67 and −1.61 GPa, which is a bulk modulus of 164 GPa.", "The r²SCAN+U gap changes by +5 meV when squeezed and by −4 meV when stretched, so dE/d ln V is −0.46 eV and dE/dP is 2.8 meV per GPa.", "The least direct gap changes by +6 meV when squeezed and by −6 meV when stretched, so its dE/d ln V is −0.62 eV and its dE/dP is 3.8 meV per GPa.", "The integral of the spin density's size, which is 0.47 μB per atom, changes by −0.31% when squeezed and by +0.31% when stretched, so d ln m/d ln V is 0.31.", "A slope of under 1 eV in the volume is within the method's error, so even its sign is unsure.", "The remaining notes are on the crystal's structure and ground state.", "In its magnetic order, a distortion strains the crystal by up to 2.5% and shifts atoms by up to 0.09 Å, which is averaged out in the structure that is given.", "The crystal has moments on Cu, which has no U, and in our tests on such compounds so narrow a gap in r²SCAN+U was typically a seventh of HSE06's."]}, "run_times": {"this_property": ["r²SCAN+U relaxation in a fixed cell, 7 runs (30 atoms, 5×5×5 k-mesh, spin-polarised): from 34 s (1 step) to 62 s (4 steps) on 16 vCPUs (AMD EPYC), summing to 5.4 min.", "r²SCAN+U single point with band energies, 3 runs (30 atoms, 5×5×5 k-mesh, bands at 82 k-points, spin-polarised): 75 to 82 s each on 16 vCPUs (AMD EPYC), summing to 3.9 min.", "Together these used 2.5 vCPU-hours."]}}